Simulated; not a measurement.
{"formula": "CeVO4", "space_group": "I4_1/amd", "property": "relaxed structure and ground state", "method": {"name": "SCAN", "program": "VASP 6.6.1", "in_general": "The crystal is relaxed with density functional theory in VASP, a plane-wave PAW code, using SCAN, a meta-GGA functional, with spin. DFT starts from a learned potential's guess (PET-MAD or PET-OMat) where that lies near the starting structure, and from the starting structure too where the guess goes far. A few collinear magnetic orders are tried wherever a moment survives, and the relaxation keeps the starting symmetry unless such an order lowers it. All this is at 0 K, for perfectly ordered crystals, without zero-point energy, spin–orbit coupling, a Hubbard U or long-range dispersion forces. VASP gives the energies, forces and stresses, and our own optimiser moves the atoms and the cell, with the stress corrected for the finite cutoff.", "caveats": ["The ground state's runs didn't search the filling of the open d or f shell, so a state of lower energy, perhaps with a gap, may have been missed."]}, "notes": ["Ce's 4f electrons are in the valence. Functionals often place such levels poorly, and we haven't tested SCAN on them."], "values": {"volume_Å3_per_atom": 14.52, "density_g_per_cm3": 4.86, "formation_energy_eV_per_atom": -3.269, "band_gap_eV": 0.0, "magnetic_order": "ferromagnetic", "net_spin_moment_μB_per_formula_unit": 1.0, "largest_atomic_spin_moment_μB": 0.82}, "structure": {"origin_choice": 2, "cell": {"a": 7.351, "c": 6.447}, "sites": [["Ce", "4a", 0, 0.75, 0.125], ["V", "4b", 0, 0.25, 0.375], ["O", "16h", 0, 0.0704, 0.2052]], "relaxed_in": "SCAN", "starting_structure": "a measured one from the Crystallography Open Database", "before_relaxation": {"space_group": "I4_1/amd", "origin_choice": 2, "cell": {"a": 7.383, "c": 6.485}, "sites": [["Ce", "4a", 0, 0.75, 0.125], ["V", "4b", 0, 0.25, 0.375], ["O", "16h", 0, 0.0717, 0.2066]]}}, "measured": ["Measured at an unlisted temperature: a = 7.383 Å and c = 6.485 Å (Zeitschrift für Naturforschung B 45, 598, 1990; COD 7223689). The relaxed volume is 1.4% smaller. In the measured cell, the relaxed fractional coordinates put every atom within 0.02 Å of its measured place."], "notes_on_the_results": {"notes": ["Relaxed CeVO₄: space group I4_1/amd, 12 atoms in the primitive cell, 14.52 Å³ per atom, 4.86 g/cm³", "Neighbours: Ce has 8 O (4 at 2.41 and 4 at 2.50 Å) [distorted CeO₈ triangular dodecahedron]. V has 4 O at 1.71 Å [VO₄ tetrahedron, angles 101 to 114°]. O has 1 V at 1.71 Å and 2 Ce at 2.41 and 2.50 Å. The shortest Ce–V distance is 3.22 Å.", "Formation energy: −3.269 eV per atom, from fcc Ce (space group Fm-3m), bcc V (space group Im-3m, ferromagnetic in SCAN, unlike the real metal) and O₂ molecules.", "Magnetism: ferromagnetic, with a net moment of 1.00 μB per formula unit (μ₀M = 0.134 T). The moments within atomic spheres, whose radii are about 0.4 of each atom's shortest bond and so grow with it, are Ce 0.82, V 0.10 μB.", "This is the lowest state found from eight collinear starts. On the structure relaxed from parallel spins, rougher runs with fewer k-points give the states these energies in meV per Ce, by the share of Ce–Ce pairs that are opposed: parallel, 0; all at 4.01 Å, +6.8; 1/4 at 4.01 Å, +10.0; 3/4 at 4.01 Å, +50. With the full k-points, and relaxed only where that promised a gain, the best other state lies 6.8 meV per Ce higher. The list leaves out further states, from +76 up.", "Band gap (SCAN): none, as the valence and conduction bands overlap, by at least 0.05 eV. The density of states at the Fermi level, averaged over about 0.1 eV, is 0.21 per eV per atom. Its spin polarisation is 89%, in favour of the majority spin. It is on the verge of being a half-metal, and isn't counted as one: the minority spin has a gap of 3.56 eV, with the Fermi level within 0.05 eV of its upper edge."]}, "run_times": {"this_calculation": ["VASP, SCAN single point, 7 runs (12 atoms, light settings): from 8.4 min (72 k-points) to 3.9 h (72 k-points, spin-polarised) on 4 vCPUs (AMD EPYC), summing to 12 h.", "VASP, SCAN single point, 6 runs (spin-polarised): from 15 min (24 atoms, 36 k-points, light settings) to 4.6 h (24 atoms, 64 k-points, light settings) on 16 vCPUs, summing to 7.1 h.", "The learned potential PET-OMat, finite-difference Hessian to precondition DFT's relaxation, 2 runs (12 atoms): 7 to 10 s each on 4 vCPUs.", "VASP, SCAN relaxation, 2 runs (12 atoms, spin-polarised): 40 min (256 k-points, 4 steps) and 46 min (5×5×5 k-mesh, 6 steps) on 16 vCPUs (AMD EPYC).", "VASP, SCAN single point with band energies (12 atoms, 256 k-points, bands at 329 k-points, spin-polarised): 41 min on 16 vCPUs (Intel Xeon).", "Together these used 196 vCPU-hours."]}}